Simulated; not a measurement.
{"formula": "ZrTi2Pd3", "space_group": "P4/mmm", "property": "magnetic ordering temperature, exchange couplings and magnons", "method": {"name": "r²SCAN linear response, with a classical Monte Carlo", "program": "The DFT code and UppASD 6.0.2"}, "notes": ["The spins are turned slightly, with all the electrons free to relax, and the energy is mapped on E = −Σ J e·e over pairs of unit vectors, so a positive J favours parallel spins.", "The model leaves out anisotropy, which can hold a collinear order against a small gain.", "The Curie–Weiss temperature is much rougher than an ordering temperature, and can have the wrong sign where couplings compete.", "A coupling's neighbours are the number of such pairs that an atom of its first site has, on average.", "The remaining notes are on the crystal's structure and ground state.", "r²SCAN can give a metal moments that are too large, or that the real one lacks, and can choose the wrong order."], "caution": "Some of these results are doubtful; see the notes after them.", "structure": {"cell": {"a": 2.904, "c": 11.606}, "sites": [["Zr", "1a", 0, 0, 0], ["Ti", "2g", 0, 0, 0.3385], ["Pd", "1d", 0.5, 0.5, 0.5], ["Pd", "2h", 0.5, 0.5, 0.182]], "relaxed_in": "r²SCAN", "starting_structure": "a calculated one from the Alexandria database"}, "values": {"neel_temperature_K": 112, "mean_field_temperature_K": 294, "curie_weiss_temperature_K": 258, "model_keeps_the_order": false, "magnon_bandwidth_meV": null, "mean_spins_with_what_they_induce_μB": {"Ti": 0.77}, "chief_couplings": [{"pair": "Ti–Ti", "distance_Å": 2.9, "neighbours": 4, "spins": "parallel", "J_meV": 24.4}, {"pair": "Ti–Ti", "distance_Å": 3.75, "neighbours": 1, "spins": "opposed", "J_meV": -4.3}, {"pair": "Ti–Ti", "distance_Å": 4.11, "neighbours": 4, "spins": "parallel", "J_meV": -3.3}, {"pair": "Ti–Ti", "distance_Å": 4.74, "neighbours": 4, "spins": "opposed", "J_meV": 1.5}, {"pair": "Ti–Ti", "distance_Å": 5.56, "neighbours": 4, "spins": "opposed", "J_meV": -0.8}, {"pair": "Ti–Ti", "distance_Å": 5.81, "neighbours": 4, "spins": "parallel", "J_meV": -2.6}, {"pair": "Ti–Ti", "distance_Å": 11.61, "neighbours": 2, "spins": "parallel", "J_meV": 0.36}, {"pair": "Ti–Ti", "distance_Å": 11.61, "neighbours": 4, "spins": "parallel", "J_meV": -0.22}]}, "ground_state": {"method": "r²SCAN", "program": "dft", "energy_above_hull_meV_per_atom": 84, "magnetic_order": "antiferromagnetic"}, "notes_on_the_results": {"notes": ["In this calculation it is a metal.", "All of one atom's couplings add up to: Ti +75.8 meV. In such a sum each counts as positive where it favours this order. The model fades them out between 12 and 24 Å, and each sum is of the faded ones, though the chief couplings are given whole. In the model, parallel spins lie 4.6 meV per spin above this order, with the structure held.", "Cooled in UppASD, the model ends in a spiral or canted state, 0.09 meV per spin below this order. That gain is 0.2% of the cooled state's energy. In that state the Ti–Ti pairs at 10.19 Å that are opposed in this order have a mean cosine of +0.16, and the Ti–Ti pairs at 11.97 Å that are parallel in this order have a mean cosine of +0.50.", "In a classical Monte Carlo (UppASD) the cooled state orders at 112 K, against 294 K in mean field. That state isn't the collinear order that was calculated, but is nearly level with it and has no net moment either, so its temperatures are taken for the crystal's. Moments this small change their size as they turn, which the model leaves out, so the temperatures may be wrong by a factor of two or more. Couplings that oppose this order cancel 36% of those that favour it. The Monte Carlo's figure is sensitive to errors in that share.", "The response is on a k-mesh of 972 points, with a smearing of 0.1 eV.", "A metal's distant couplings converge slowly. In our test on 142 metals of up to 16 atoms, by the force theorem, a k-mesh 1.5 times as fine, with the couplings faded out by 36 Å, changed the mean-field temperature by a median 1%. It changed those stiffnesses and magnon speeds that we would give as values by a median 3%, and one in ten by over 14%, and it reversed the order's stability against small turns in 9 of the metals."]}, "run_times": {"this_property": ["r²SCAN single point (6 atoms, 243 k-points, spin-polarised, light settings): 10 s on 4 vCPUs (Intel Xeon).", "r²SCAN single point with exchange couplings (6 atoms, 972 k-points, spin-polarised): 5.4 min on 8 vCPUs (Intel Xeon).", "UppASD, classical Heisenberg Monte Carlo temperature scan with the model's ground state and spin waves (2 spins and 1,180 couplings per cell, supercells of some thousands of spins): 6.4 min on 4 vCPUs (AMD EPYC).", "Together these used 70 vCPU-minutes."]}}